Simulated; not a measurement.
{"stack": "SiO₂ on the polar faces of Al₀.₂₅Ga₀.₇₅N", "model": "The clean cell has 266 atoms and is 11.5 × 11.5 Å in the plane. It repeats 12 Å of Al₀.₂₅Ga₀.₇₅N and 13 Å of amorphous SiO₂, with no vacuum. In the plane the Al₀.₂₅Ga₀.₇₅N has r²SCAN's lattice constant of GaN (a = 3.184 Å). About a quarter of each plane's cations are Al, at random, but its band edges are an ordered alloy's. The film is one small, fully bonded network of about 2.3 g/cm³, which stands in for the glass. Interface 1 has nine Ga–O and three Al–O bonds to the film. Interface 2 has seven N–Si and four N–Ga bonds to the film, with four Ga atoms in the film beside it. Both faces' bonding was chosen by counting electrons, to fill every bond and to offset the crystal's polarisation. The cell has one threefold Al atom and three threefold O atoms. The cell began with the bonds of a model of SiO₂ on the polar faces of GaN. That is one of 48 networks that were annealed by switching bonds under a model of springs, with six H atoms on chosen sorts of site. The learned potential PET-MAD relaxed the lowest, and r²SCAN chose among eight for a low energy, a clean gap, a small field in the channel and a usual density. The cell was aged until 47 anneals and pushes with PET-MAD proposed nothing that r²SCAN put 0.01 eV lower. r²SCAN then relaxed its atoms and its period. A real interface has many local structures, and this is only one.", "method": "Plane-wave PAW DFT, with waves that fade out about a cutoff of 510 eV and end at 561, the one k-point (¼, ¼, ¼) and 0.01 eV of Gaussian smearing. The meta-GGA r²SCAN and the screened hybrid HSE06 each relaxed all the atoms, at a fixed lattice. A layer's band edges are calculated apart, in the same functional on a k-mesh, and lined up by the potential at its inner atoms. They are the bulk material's, and lack a thin layer's confinement, though a monolayer's are those of the lone sheet. A crystal's have r²SCAN's shift from spin–orbit coupling, which nothing else has, and a glass's lie in the tails of its bands. The edges of Al₀.₂₅Ga₀.₇₅N are its own crystal's, with the stack's lattice, over the whole zone and with r²SCAN's shift from spin–orbit coupling. The edges of amorphous SiO₂ are the mean highest filled and lowest empty levels of 6 bulk cells of about 110 atoms, less any on an atom that lacks a bond. They lie in its bands' tails, lack spin–orbit coupling, and in HSE06 scatter by 0.03 and 0.02 eV. Learned potentials quenched those cells, which were picked from more for a low energy and a wide gap, and DFT relaxed them.", "known_errors": "Against 36 measured valence offsets at insulators, HSE06 was 0.73 eV off on average (36% of their size), mostly too low. That missed our marks, but beat predicting no change between like cases. Against 21 measured barriers for electrons, counted from either edge of the channel, HSE06 was 0.62 eV off on average (19% of their size). That missed our marks, but beat predicting no change between like cases. Laboratories differ by over 1 eV on several of these pairs, and many samples have an interlayer that these stacks lack. This stack's HSE06 barrier for holes from Al₀.₂₅Ga₀.₇₅N into amorphous SiO₂, at its (0001) face, is 2.27 eV (70%) under one laboratory's measurement. So small an interface with a glass has a dipole of its own: over the unstrained models of SiO₂ on Si(001), HSE06's barrier for holes runs from 3.4 to 4.1 eV, a range of 18%. G₀W₀'s edges aren't shown to be better than the hybrids'. It has no vertex terms or vibrations, its gap of Si is 1.41 eV, or 26% over the 1.12 measured at room temperature, and a start from r²SCAN made seven crystals' gaps 6 to 15% narrower.", "band_offsets": [{"at": "interface 1, the metal face, (0001), of Al₀.₂₅Ga₀.₇₅N under SiO₂", "from": "Al₀.₂₅Ga₀.₇₅N", "into": "amorphous SiO₂", "barrier for holes, eV": {"HSE06": 0.99, "HISS": 1.26, "TASK": 0.9, "r²SCAN": 0.74}, "barrier for electrons, eV": {"HSE06": 2.76, "HISS": 2.68, "TASK": 3.92, "r²SCAN": 2.73}}, {"at": "interface 2, the N face, (000-1), of Al₀.₂₅Ga₀.₇₅N under SiO₂", "from": "Al₀.₂₅Ga₀.₇₅N", "into": "amorphous SiO₂", "barrier for holes, eV": {"HSE06": 0.87, "HISS": 1.07, "TASK": 0.7, "r²SCAN": 0.57}, "barrier for electrons, eV": {"HSE06": 2.89, "HISS": 2.87, "TASK": 4.12, "r²SCAN": 2.89}}], "layers": [{"material": "Al₀.₂₅Ga₀.₇₅N", "heights_angstrom": [0.0, 12.3], "bulk_gap_eV": {"HSE06": 3.72, "HISS": 4.6, "TASK": 3.68, "r²SCAN": 2.9}, "the edges' shifts by G₀W₀ from HSE06, in the bulk crystal, eV": {"valence": -0.83, "conduction": -0.07}, "HSE06's slope of an electron's energy along z, eV/nm, by a fit that is drawn towards zero where the sites scatter": 0.16}, {"material": "amorphous SiO₂", "heights_angstrom": [12.3, 24.9], "bulk_gap_eV": {"HSE06": 7.47, "HISS": 8.54, "TASK": 8.5, "r²SCAN": 6.36}, "HSE06's slope of an electron's energy along z, eV/nm, by a fit that is drawn towards zero where the sites scatter": -0.06}], "this_cell's_own_gap_at_its_k_point_eV": {"HSE06": 4.43, "HISS": 5.21, "TASK": 4.42, "r²SCAN": 3.53}, "structure_in_HSE06": {"lattice_angstrom": [[11.479, 0.0, 0.0], [-0.441, 11.47, 0.0], [0.876, -0.618, 24.929]], "symbols": ["N", "N", "N", "N", "N", "N", "N", "N", "N", "N", "N", "N", "N", "N", "N", "Al", "Ga", "Ga", "Ga", "Ga", "Ga", "Al", "Al", "Ga", "Ga", "Ga", "Ga", "Ga", "Ga", "Al", "N", "N", "N", "N", "N", "N", "N", "N", "N", "N", "N", "N", "N", "N", "N", "Ga", "Ga", "Ga", "Ga", "Al", "Al", "Ga", "Al", "Ga", "Ga", "Al", "Ga", "Ga", "Ga", "Ga", "N", "N", "N", "N", "N", "N", "N", "N", "N", "N", "N", "N", "N", "N", "N", "Ga", "Ga", "Ga", "Al", "Ga", "Al", "Ga", "Ga", "Al", "Ga", "Ga", "Ga", "Al", "Ga", "Ga", "N", "N", "N", "N", "N", "N", "N", "N", "N", "N", "N", "N", "N", "N", "N", "Al", "Ga", "Ga", "Al", "Ga", "Ga", "Ga", "Al", "Ga", "Ga", "Al", "Ga", "Ga", "Ga", "Ga", "N", "N", "N", "N", "N", "N", "N", "N", "N", "N", "N", "N", "N", "N", "N", "Al", "Ga", "Ga", "Ga", "Ga", "Al", "Ga", "Ga", "Al", "Al", "Ga", "Ga", "Ga", "Ga", "Ga", "O", "O", "O", "O", "H", "H", "Ga", "O", "O", "O", "Ga", "O", "O", "O", "Ga", "O", "O", "O", "Ga", "O", "O", "O", "H", "H", "H", "H", "Si", "Si", "Si", "Si", "Si", "Si", "Si", "Si", "Si", "Si", "Si", "Si", "Si", "Si", "Si", "Si", "Si", "Si", "Si", "Si", "Si", "Si", "Si", "Si", "Si", "Si", "Si", "Si", "Si", "Si", "Si", "Si", "Si", "O", "O", "O", "O", "O", "O", "O", "O", "O", "O", "O", "O", "O", "O", "O", "O", "O", "O", "O", "O", "O", "O", "O", "O", "O", "O", "O", "O", "O", "O", "O", "O", "O", "O", "O", "O", "O", "O", "O", "O", "O", "O", "O", "O", "O", "O", "O", "O", "O", "O", "O", "O", "O", "O", "O", "O", "O"], "positions_angstrom": [[1.89, 0.41, 0.88], [1.04, 3.39, 0.86], [0.16, 6.44, 0.72], [4.14, 2.69, 0.96], [3.3, 5.71, 0.73], [2.3, 8.84, 0.46], [7.23, 1.9, 0.88], [6.24, 4.89, 0.75], [10.37, 1.13, 0.94], [9.4, 4.16, 0.69], [5.42, 7.93, 0.7], [4.63, 11.06, 0.6], [8.5, 7.18, 0.49], [7.79, 10.32, 0.86], [10.76, 9.56, 0.85], [0.59, 1.65, 1.47], [3.75, 0.84, 1.32], [2.79, 3.97, 1.43], [6.79, 0.08, 1.36], [5.91, 3.17, 1.51], [1.92, 7.03, 1.28], [1.06, 10.06, 1.29], [5.02, 6.17, 1.38], [4.1, 9.3, 1.22], [9.01, 2.39, 1.42], [8.03, 5.41, 1.26], [7.22, 8.51, 1.31], [11.16, 4.7, 1.35], [10.3, 7.71, 1.24], [9.49, 10.85, 1.44], [0.63, 1.64, 3.33], [3.73, 0.85, 3.29], [2.81, 4.0, 3.37], [6.78, 0.09, 3.31], [5.91, 3.21, 3.42], [1.97, 7.01, 3.26], [1.11, 9.98, 3.21], [5.01, 6.22, 3.28], [4.11, 9.23, 3.23], [8.98, 2.41, 3.36], [8.04, 5.45, 3.24], [7.16, 8.48, 3.26], [11.17, 4.69, 3.29], [10.28, 7.72, 3.22], [9.45, 10.79, 3.32], [1.95, 0.33, 3.88], [1.03, 3.44, 3.95], [0.17, 6.48, 3.88], [4.12, 2.66, 3.95], [3.26, 5.75, 3.91], [2.39, 8.76, 3.89], [7.21, 1.87, 3.97], [6.32, 4.98, 3.92], [10.33, 1.12, 3.93], [9.39, 4.21, 3.93], [5.43, 7.99, 3.87], [4.58, 11.02, 3.92], [8.52, 7.22, 3.9], [7.66, 10.27, 3.92], [10.78, 9.5, 3.86], [1.94, 0.34, 5.82], [1.0, 3.44, 5.88], [0.19, 6.45, 5.85], [4.12, 2.65, 5.89], [3.23, 5.76, 5.81], [2.41, 8.74, 5.81], [7.19, 1.84, 5.91], [6.33, 4.97, 5.82], [10.32, 1.11, 5.86], [9.44, 4.22, 5.87], [5.42, 8.03, 5.78], [4.6, 11.01, 5.89], [8.52, 7.25, 5.85], [7.62, 10.31, 5.87], [10.78, 9.51, 5.81], [0.62, 1.62, 6.47], [3.7, 0.84, 6.48], [2.78, 3.96, 6.45], [6.77, 0.09, 6.48], [5.9, 3.19, 6.49], [1.93, 6.98, 6.42], [1.06, 10.03, 6.45], [5.01, 6.25, 6.5], [4.14, 9.25, 6.45], [8.98, 2.4, 6.45], [8.08, 5.46, 6.52], [7.18, 8.51, 6.49], [11.19, 4.7, 6.45], [10.3, 7.74, 6.46], [9.43, 10.78, 6.45], [0.65, 1.58, 8.41], [3.67, 0.88, 8.43], [2.81, 3.92, 8.39], [6.76, 0.11, 8.38], [5.87, 3.23, 8.44], [1.93, 6.96, 8.32], [1.07, 10.09, 8.42], [5.06, 6.25, 8.49], [4.18, 9.23, 8.36], [8.98, 2.38, 8.37], [8.04, 5.44, 8.47], [7.14, 8.48, 8.46], [11.18, 4.67, 8.33], [10.28, 7.77, 8.4], [9.44, 10.77, 8.38], [1.96, 0.37, 9.04], [1.03, 3.39, 9.03], [0.12, 6.46, 8.93], [4.12, 2.68, 8.94], [3.28, 5.68, 9.03], [2.38, 8.76, 8.91], [7.21, 1.91, 9.02], [6.32, 4.95, 9.13], [10.31, 1.1, 8.97], [9.42, 4.17, 9.01], [5.42, 8.01, 9.15], [4.56, 11.04, 9.02], [8.51, 7.24, 9.1], [7.66, 10.28, 9.0], [10.78, 9.54, 9.07], [1.99, 0.39, 10.99], [0.99, 3.31, 10.97], [0.16, 6.49, 10.86], [4.09, 2.72, 10.77], [3.2, 5.72, 11.01], [2.36, 8.69, 10.85], [7.26, 1.91, 10.97], [6.31, 4.93, 11.09], [10.3, 1.12, 10.87], [9.43, 4.1, 10.92], [5.34, 8.08, 11.14], [4.53, 11.02, 11.01], [8.54, 7.24, 11.04], [7.69, 10.29, 10.91], [10.83, 9.58, 11.07], [0.55, 1.54, 11.55], [3.8, 1.0, 11.48], [2.75, 3.89, 11.64], [6.79, 0.11, 11.51], [5.82, 3.08, 11.57], [1.88, 6.95, 11.16], [1.17, 10.05, 11.55], [4.97, 6.22, 11.79], [3.94, 9.33, 11.65], [9.02, 2.37, 11.54], [8.16, 5.41, 11.66], [7.22, 8.54, 11.68], [11.2, 4.67, 11.51], [10.33, 7.74, 11.73], [9.43, 10.83, 11.53], [5.08, 2.0, 13.03], [11.38, 5.15, 13.25], [11.71, 0.94, 13.16], [2.7, 9.72, 13.11], [10.54, 7.85, 13.25], [2.8, 3.78, 13.17], [6.03, 10.38, 23.54], [5.79, -0.25, 22.11], [8.21, -0.56, 23.59], [6.15, 8.64, 23.18], [1.2, 5.57, 23.69], [2.77, 4.7, 23.36], [11.48, 4.29, 23.3], [1.57, 7.31, 23.26], [11.29, 0.59, 23.89], [10.34, 10.35, 23.64], [1.55, 0.87, 23.52], [10.22, 1.92, 23.39], [7.02, 3.72, 23.73], [5.36, 4.21, 23.24], [6.44, 1.95, 23.38], [8.79, 4.1, 23.4], [7.19, 1.87, -0.14], [10.7, 9.66, -0.17], [1.06, 3.37, -0.16], [4.23, 2.73, -0.05], [8.43, 5.77, 18.92], [3.01, 9.27, 14.69], [2.71, 8.38, 23.56], [7.12, 4.07, 16.07], [5.38, 10.92, 15.86], [8.95, 6.66, 16.29], [3.27, 9.1, 20.71], [5.59, 5.75, 17.67], [10.3, 1.08, 13.94], [5.25, 1.16, 22.6], [9.96, 9.84, 20.19], [10.19, 7.12, 21.05], [11.07, 2.95, 16.0], [5.38, -0.46, 18.91], [5.21, 2.27, 14.64], [8.96, 6.75, 23.68], [1.69, -0.38, 19.76], [8.48, 0.03, 18.96], [9.08, 2.96, 18.07], [10.22, 3.46, 23.81], [4.14, 6.35, 14.97], [2.69, 3.74, 15.82], [1.38, 7.06, 19.28], [3.13, 4.6, 18.75], [10.08, 5.24, 14.18], [3.59, 1.85, 20.07], [0.97, 9.39, 17.16], [7.5, 10.41, 14.03], [2.73, -0.06, 24.05], [6.15, 7.24, 23.85], [9.47, 9.38, 17.36], [8.87, 9.85, 24.02], [4.21, 5.08, 23.86], [2.61, 7.8, 20.01], [8.61, 10.73, 17.64], [2.15, 10.25, 20.8], [4.13, 0.66, 23.74], [8.14, 3.0, 16.74], [4.39, 5.63, 18.73], [2.03, 9.86, 23.69], [8.67, 10.78, 20.27], [1.08, 7.93, 17.91], [3.27, 7.69, 14.66], [10.63, 3.04, 17.57], [9.88, 8.9, 18.85], [11.2, 10.86, 20.18], [1.88, 9.55, 15.81], [1.43, 10.53, 18.23], [6.38, 3.42, 14.78], [1.16, 3.23, 15.68], [2.97, 3.79, 17.39], [10.63, 1.46, 15.47], [4.97, 6.06, 13.62], [8.89, 1.58, 18.87], [6.91, -0.07, 19.19], [6.92, 6.27, 18.5], [7.75, 5.58, 15.9], [4.5, 0.89, 19.11], [10.92, 9.65, 16.65], [4.45, 9.73, 19.79], [11.58, 6.89, 20.27], [9.32, 2.13, 13.23], [9.47, 6.17, 17.74], [10.04, 8.71, 21.32], [7.53, 8.92, 13.44], [10.17, 4.0, 15.21], [9.08, 11.04, 13.71], [4.35, 1.89, 21.5], [5.62, 1.02, 15.55], [4.68, 6.62, 23.56], [8.69, 5.25, 13.37], [3.39, 3.42, 19.8], [3.64, 8.65, 22.24], [5.05, 6.56, 16.33], [7.4, 6.26, 23.41], [2.11, 1.16, 19.96], [10.09, 6.46, 22.56], [8.64, 8.25, 16.53], [8.74, 8.33, 23.58], [8.59, 4.16, 19.06], [8.91, 6.49, 20.28], [1.83, 5.54, 18.98], [3.0, 5.22, 15.23], [10.09, 6.55, 15.17], [6.94, -0.07, 13.28], [5.94, 4.26, 17.16], [4.39, 10.05, 14.93], [4.91, 10.58, 17.35], [6.93, 10.48, 15.55], [3.73, 2.71, 15.15]]}, "run_times": ["r²SCAN relaxation (266 atoms): 43 s on 16 vCPUs (AMD EPYC).", "r²SCAN single point with a search for lower states in the DFT code (266 atoms): 146 s on 16 vCPUs (AMD EPYC).", "HSE06 relaxation (266 atoms): 25 s on one H100.", "HSE06 single point with a search for lower states in the DFT code (266 atoms): 35 s on one H200.", "HISS single point with a search for lower states in the DFT code (266 atoms): 73 s on one H100.", "TASK single point with a search for lower states in the DFT code (266 atoms): 122 s on 16 vCPUs (AMD EPYC)."]}